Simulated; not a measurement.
{"series": "Guests in place of Mo at 0.0 and 5.2 Å in Mo(111)", "what_changes": "the guest", "about": "These values are gathered from the members' own records, and the series may have further members that aren't given here. A pair of members is compared in the methods that have both. The methods disagree on it if two put it in opposite orders, each by more than any stated margin, and it's otherwise too close to tell if one is within that margin. Signs are counted likewise. A percentage is null where the mean size is within the margin. Agreement between methods doesn't show that they're right.", "quantities": [{"quantity": "the formation energy at the inner site, in eV", "methods_and_checks": ["Plane-wave PAW DFT in VASP 6.6.1, with its usual datasets at 450 eV. rev-vdW-DF2 made the structures, from the proposals of the learned potential PET-MAD. RPBE, BEEF-vdW and r²SCAN+rVV10 are single points on those, with all lengths scaled to each one's own lattice. The face is an ideal one, in a small cell with no other defect, and energies are electronic unless they say otherwise. The outer site is that element's outermost, and the inner one the deepest that was calculated on the same sublattice, each with its depth under the face's outermost atoms. B, C, N, O, P, S, the halogens, Ga, As, In and Sb are counted from their hydrides less H2, H from H2, Mn from its free atom, and the rest from their solids. Our check against measurements, mostly quoted ones, had only lone atoms in pure metals, with no halogen and only two on a lattice site. It added the interstitials' zero-point energies. For the deepest H's energy against the enthalpy of solution in the bulk, in 14 cases (H), rev-vdW-DF2 was off by a mean 0.11 eV (24% of their mean size), and by 21% in the changes between them, which met our mark. The first figure is 42% in RPBE, 52% in BEEF-vdW and 23% in r²SCAN+rVV10. For the face's state against the deepest, beside the enthalpy of segregation, in 15 cases (C, S, Si and H), rev-vdW-DF2 was off by a mean 0.29 eV (23% of their mean size), and by 56% in the changes between them, which missed our mark. The first figure is 25% in RPBE, 25% in BEEF-vdW and 30% in r²SCAN+rVV10. Those on a lattice site were off by 0.70 eV (50%) and 0.75 eV (79%), against measurements that we had marked beforehand as weak."], "members": [{"member": "B", "rev-vdW-DF2": 1.1, "RPBE": 1.35, "BEEF-vdW": 1.35, "r²SCAN+rVV10": 1.42}, {"member": "C", "note": "At 0.0 Å the guest lies 1.0 Å off the site, beside or over the vacancy, rather than in it. At 5.2 Å the guest lies 1.2 Å off the site, beside or over the vacancy, rather than in it. The state at 0.7 Å has one of the film's atoms 1.3 Å off its site, so its energy includes that rearrangement. The state at 0.7 Å isn't the lowest that was found. A structure with one of the film's atoms moved by over 1.5 Å lies 0.52 eV lower, in rev-vdW-DF2 on the structures' mesh, and such structures weren't sought for themselves. The state at 2.5 Å isn't the lowest that was found. A structure with one of the film's atoms moved by over 1.5 Å lies 1.20 eV lower, in rev-vdW-DF2 on the structures' mesh, and such structures weren't sought for themselves.", "rev-vdW-DF2": 3.79, "RPBE": 4.12, "BEEF-vdW": 4.01, "r²SCAN+rVV10": 4.3}, {"member": "N", "note": "At 0.0 Å the guest lies 1.1 Å off the site, beside or over the vacancy, rather than in it. At 5.2 Å the guest lies 1.4 Å off the site, beside or over the vacancy, rather than in it. The state at 2.5 Å isn't the lowest that was found. A structure with one of the film's atoms moved by over 1.5 Å lies 0.92 eV lower, in rev-vdW-DF2 on the structures' mesh, and such structures weren't sought for themselves.", "rev-vdW-DF2": 2.36, "RPBE": 2.84, "BEEF-vdW": 2.71, "r²SCAN+rVV10": 2.75}, {"member": "F", "note": "At 5.2 Å the guest lies 1.1 Å off the site, beside or over the vacancy, rather than in it. The state at 2.5 Å has one of the film's atoms 1.2 Å off its site, so its energy includes that rearrangement. The state at 2.5 Å isn't the lowest that was found. A structure with one of the film's atoms moved by over 1.5 Å lies 4.86 eV lower, in rev-vdW-DF2 on the structures' mesh, and such structures weren't sought for themselves.", "rev-vdW-DF2": 3.77, "RPBE": 4.14, "BEEF-vdW": 3.92, "r²SCAN+rVV10": 3.85}, {"member": "Mg", "rev-vdW-DF2": 1.28, "RPBE": 1.3, "BEEF-vdW": 1.27, "r²SCAN+rVV10": 1.41}, {"member": "Al", "rev-vdW-DF2": -0.08, "RPBE": -0.09}, {"member": "Si", "note": "The state at 2.5 Å may be a magnet, as its test with spin gave no usable energy.", "rev-vdW-DF2": -0.09, "RPBE": -0.08, "r²SCAN+rVV10": -0.1}, {"member": "P", "rev-vdW-DF2": -0.02}, {"member": "S", "rev-vdW-DF2": 1.26, "RPBE": 1.97, "BEEF-vdW": 1.64, "r²SCAN+rVV10": 1.68}, {"member": "Cl", "note": "At 0.0 Å the guest lies 1.6 Å off the site, beside or over the vacancy, rather than in it. The state at 0.0 Å may be a magnet, as its test with spin gave no usable energy. The state at 0.0 Å isn't the lowest that was found. A structure with the guest over 2.4 Å from the site lies 0.67 eV lower, in rev-vdW-DF2 on the structures' mesh, and such structures weren't sought for themselves.", "rev-vdW-DF2": 3.86, "RPBE": 4.61, "BEEF-vdW": 4.3, "r²SCAN+rVV10": 4.38}, {"member": "Ti"}, {"member": "Mn", "note": "The state at 0.7 Å has a moment in r²SCAN+rVV10 that differs from rev-vdW-DF2's by over 0.8 μB, so that method's structure may differ too. The state at 0.7 Å has almost no net moment in rev-vdW-DF2, and a second start, from scratch, found no lower state. The state at 2.5 Å has a moment in RPBE, BEEF-vdW and r²SCAN+rVV10 that differs from rev-vdW-DF2's by over 0.8 μB, so that method's structure may differ too. The state at 2.5 Å has almost no net moment in rev-vdW-DF2, and a second start, from scratch, found no lower state.", "rev-vdW-DF2": -3.3, "RPBE": -2.65, "BEEF-vdW": -2.74, "r²SCAN+rVV10": -2.79}, {"member": "Ni"}, {"member": "Cu", "note": "The state at 5.2 Å may be a magnet, as its test with spin gave no usable energy.", "rev-vdW-DF2": 1.35, "RPBE": 1.35, "BEEF-vdW": 1.36, "r²SCAN+rVV10": 1.48}, {"member": "Zn"}, {"member": "Ga", "rev-vdW-DF2": -1.15, "RPBE": -0.79, "BEEF-vdW": -1.01, "r²SCAN+rVV10": -1.26}, {"member": "Ge"}, {"member": "As", "BEEF-vdW": 0.01, "r²SCAN+rVV10": 0.05}, {"member": "Br", "note": "At 0.0 Å the guest lies 1.8 Å off the site, beside or over the vacancy, rather than in it. The state at 0.0 Å isn't the lowest that was found. A structure with the guest over 2.4 Å from the site lies 0.57 eV lower, in rev-vdW-DF2 on the structures' mesh, and such structures weren't sought for themselves.", "rev-vdW-DF2": 3.73, "RPBE": 4.5, "BEEF-vdW": 4.17, "r²SCAN+rVV10": 4.29}, {"member": "Zr", "rev-vdW-DF2": 0.06, "BEEF-vdW": 0.08}, {"member": "Ru"}, {"member": "Rh"}, {"member": "Ag", "rev-vdW-DF2": 2.16, "RPBE": 2.27, "BEEF-vdW": 2.32, "r²SCAN+rVV10": 2.35}, {"member": "In"}, {"member": "Sn", "rev-vdW-DF2": 1.09, "RPBE": 1.19, "BEEF-vdW": 1.11, "r²SCAN+rVV10": 1.02}, {"member": "Sb", "rev-vdW-DF2": -0.3}, {"member": "Hf", "RPBE": -0.07}, {"member": "Ta"}, {"member": "W", "rev-vdW-DF2": 0.02, "RPBE": 0.02, "BEEF-vdW": 0.02, "r²SCAN+rVV10": 0.03}, {"member": "Pt"}]}, {"quantity": "the energy at the outer site over that at the inner, in eV", "methods_and_checks": ["Plane-wave PAW DFT in VASP 6.6.1, with its usual datasets at 450 eV. rev-vdW-DF2 made the structures, from the proposals of the learned potential PET-MAD. RPBE, BEEF-vdW and r²SCAN+rVV10 are single points on those, with all lengths scaled to each one's own lattice. The face is an ideal one, in a small cell with no other defect, and energies are electronic unless they say otherwise. The outer site is that element's outermost, and the inner one the deepest that was calculated on the same sublattice, each with its depth under the face's outermost atoms. B, C, N, O, P, S, the halogens, Ga, As, In and Sb are counted from their hydrides less H2, H from H2, Mn from its free atom, and the rest from their solids. Our check against measurements, mostly quoted ones, had only lone atoms in pure metals, with no halogen and only two on a lattice site. It added the interstitials' zero-point energies. For the deepest H's energy against the enthalpy of solution in the bulk, in 14 cases (H), rev-vdW-DF2 was off by a mean 0.11 eV (24% of their mean size), and by 21% in the changes between them, which met our mark. The first figure is 42% in RPBE, 52% in BEEF-vdW and 23% in r²SCAN+rVV10. For the face's state against the deepest, beside the enthalpy of segregation, in 15 cases (C, S, Si and H), rev-vdW-DF2 was off by a mean 0.29 eV (23% of their mean size), and by 56% in the changes between them, which missed our mark. The first figure is 25% in RPBE, 25% in BEEF-vdW and 30% in r²SCAN+rVV10. Those on a lattice site were off by 0.70 eV (50%) and 0.75 eV (79%), against measurements that we had marked beforehand as weak."], "members": [{"member": "B", "rev-vdW-DF2": -2.35, "RPBE": -2.29, "BEEF-vdW": -2.37, "r²SCAN+rVV10": -2.68}, {"member": "C", "note": "At 0.0 Å the guest lies 1.0 Å off the site, beside or over the vacancy, rather than in it. At 5.2 Å the guest lies 1.2 Å off the site, beside or over the vacancy, rather than in it. The state at 0.7 Å has one of the film's atoms 1.3 Å off its site, so its energy includes that rearrangement. The state at 0.7 Å isn't the lowest that was found. A structure with one of the film's atoms moved by over 1.5 Å lies 0.52 eV lower, in rev-vdW-DF2 on the structures' mesh, and such structures weren't sought for themselves. The state at 2.5 Å isn't the lowest that was found. A structure with one of the film's atoms moved by over 1.5 Å lies 1.20 eV lower, in rev-vdW-DF2 on the structures' mesh, and such structures weren't sought for themselves.", "rev-vdW-DF2": -2.24, "RPBE": -2.21, "BEEF-vdW": -2.37, "r²SCAN+rVV10": -2.55}, {"member": "N", "note": "At 0.0 Å the guest lies 1.1 Å off the site, beside or over the vacancy, rather than in it. At 5.2 Å the guest lies 1.4 Å off the site, beside or over the vacancy, rather than in it. The state at 2.5 Å isn't the lowest that was found. A structure with one of the film's atoms moved by over 1.5 Å lies 0.92 eV lower, in rev-vdW-DF2 on the structures' mesh, and such structures weren't sought for themselves.", "rev-vdW-DF2": -2.7, "RPBE": -2.71, "BEEF-vdW": -2.86, "r²SCAN+rVV10": -2.94}, {"member": "Mg", "rev-vdW-DF2": -2.31, "RPBE": -2.09, "BEEF-vdW": -2.14, "r²SCAN+rVV10": -2.4}, {"member": "Al", "rev-vdW-DF2": -1.27, "RPBE": -1.07, "BEEF-vdW": -1.09, "r²SCAN+rVV10": -1.25}, {"member": "Si", "note": "The state at 2.5 Å may be a magnet, as its test with spin gave no usable energy.", "rev-vdW-DF2": -1.54, "RPBE": -1.44, "BEEF-vdW": -1.45, "r²SCAN+rVV10": -1.63}, {"member": "P", "rev-vdW-DF2": -2.5, "RPBE": -2.51, "BEEF-vdW": -2.54, "r²SCAN+rVV10": -2.79}, {"member": "S", "rev-vdW-DF2": -3.58, "RPBE": -3.62, "BEEF-vdW": -3.7, "r²SCAN+rVV10": -3.98}, {"member": "Cl", "note": "At 0.0 Å the guest lies 1.6 Å off the site, beside or over the vacancy, rather than in it. The state at 0.0 Å may be a magnet, as its test with spin gave no usable energy. The state at 0.0 Å isn't the lowest that was found. A structure with the guest over 2.4 Å from the site lies 0.67 eV lower, in rev-vdW-DF2 on the structures' mesh, and such structures weren't sought for themselves.", "rev-vdW-DF2": -5.13, "RPBE": -5.32, "BEEF-vdW": -5.39, "r²SCAN+rVV10": -5.68}, {"member": "Ti", "RPBE": -0.2, "BEEF-vdW": -0.2}, {"member": "Mn", "note": "The state at 0.7 Å has a moment in r²SCAN+rVV10 that differs from rev-vdW-DF2's by over 0.8 μB, so that method's structure may differ too. The state at 0.7 Å has almost no net moment in rev-vdW-DF2, and a second start, from scratch, found no lower state. The state at 2.5 Å has a moment in RPBE, BEEF-vdW and r²SCAN+rVV10 that differs from rev-vdW-DF2's by over 0.8 μB, so that method's structure may differ too. The state at 2.5 Å has almost no net moment in rev-vdW-DF2, and a second start, from scratch, found no lower state.", "rev-vdW-DF2": -0.66, "RPBE": -0.72, "BEEF-vdW": -0.75}, {"member": "Ni", "rev-vdW-DF2": -1.38, "RPBE": -1.38, "BEEF-vdW": -1.4, "r²SCAN+rVV10": -1.45}, {"member": "Cu", "note": "The state at 5.2 Å may be a magnet, as its test with spin gave no usable energy.", "rev-vdW-DF2": -1.62, "RPBE": -1.6, "BEEF-vdW": -1.66, "r²SCAN+rVV10": -1.64}, {"member": "Zn", "rev-vdW-DF2": -1.78, "RPBE": -1.71, "BEEF-vdW": -1.78, "r²SCAN+rVV10": -1.75}, {"member": "Ga", "rev-vdW-DF2": -1.82, "RPBE": -1.71, "BEEF-vdW": -1.78, "r²SCAN+rVV10": -1.79}, {"member": "Ge", "rev-vdW-DF2": -2.19, "RPBE": -2.09, "BEEF-vdW": -2.16, "r²SCAN+rVV10": -2.23}, {"member": "As", "rev-vdW-DF2": -2.86, "RPBE": -2.83, "BEEF-vdW": -2.87, "r²SCAN+rVV10": -3.08}, {"member": "Br", "note": "At 0.0 Å the guest lies 1.8 Å off the site, beside or over the vacancy, rather than in it. The state at 0.0 Å isn't the lowest that was found. A structure with the guest over 2.4 Å from the site lies 0.57 eV lower, in rev-vdW-DF2 on the structures' mesh, and such structures weren't sought for themselves.", "rev-vdW-DF2": -5.38, "RPBE": -5.56, "BEEF-vdW": -5.62, "r²SCAN+rVV10": -5.98}, {"member": "Zr", "rev-vdW-DF2": -1.12, "RPBE": -1.05, "BEEF-vdW": -1.03, "r²SCAN+rVV10": -1.24}, {"member": "Ru", "rev-vdW-DF2": -0.73, "RPBE": -0.79, "BEEF-vdW": -0.81, "r²SCAN+rVV10": -0.79}, {"member": "Rh", "rev-vdW-DF2": -1.22, "RPBE": -1.29, "BEEF-vdW": -1.32, "r²SCAN+rVV10": -1.31}, {"member": "Ag", "rev-vdW-DF2": -2.4, "RPBE": -2.52, "BEEF-vdW": -2.59, "r²SCAN+rVV10": -2.47}, {"member": "In", "rev-vdW-DF2": -2.8, "RPBE": -2.72, "BEEF-vdW": -2.78, "r²SCAN+rVV10": -2.77}, {"member": "Sn", "rev-vdW-DF2": -2.97, "RPBE": -2.85, "BEEF-vdW": -2.9, "r²SCAN+rVV10": -2.95}, {"member": "Sb", "rev-vdW-DF2": -3.39, "RPBE": -3.28, "BEEF-vdW": -3.29, "r²SCAN+rVV10": -3.48}, {"member": "Hf", "rev-vdW-DF2": -0.69, "RPBE": -0.65, "r²SCAN+rVV10": -0.7}, {"member": "Ta", "rev-vdW-DF2": 0.2, "RPBE": 0.24, "BEEF-vdW": 0.29, "r²SCAN+rVV10": 0.22}, {"member": "W", "RPBE": 0.41, "BEEF-vdW": 0.44}, {"member": "Pt", "rev-vdW-DF2": -1.44, "RPBE": -1.54, "BEEF-vdW": -1.57, "r²SCAN+rVV10": -1.52}]}]}